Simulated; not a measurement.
{"formula": "CrNiPt6", "space_group": "P4/mmm", "property": "magnetocrystalline anisotropy and orbital moments", "method": {"name": "r²SCAN with spin–orbit coupling, in the projected form, by second variation, summed by tetrahedra", "program": "dft", "known_error": "On 20 ferromagnetic metals in our tests, given their measured structures and orders, it had the measured easy direction for 16 and the anisotropy constant within a factor of two for 10, but another order can reverse its sign. r²SCAN has no unique form for spins that can tilt. On 60 random magnets with small cells, in the DFT code but with smearing, older PAW data and coarser k-meshes, the spin–orbit part in its multicollinear form, which we trust less, differed from the projected form's by a median of 21%, and had the other sign for 6. In the projected form, second variation came within 10% of self-consistent runs for 56 of the 58 of those that had both."}, "notes": ["In the calculated order, spins are opposed in all of the Cr–Cr pairs at 3.88 Å and in all of the Ni–Ni pairs at 3.88 Å. The real crystal's pattern can be another.", "With so heavy an element, second variation can be a third off a self-consistent result.", "The anisotropy is for 0 K, and includes the dipolar energy. We haven't tested the orbital moments against measurements.", "The remaining notes are on the crystal's structure and ground state.", "r²SCAN puts the magnetic metals Cr, Fe and Co too low in energy beside many of their compounds, so one that has been made can seem unstable, most of all where that element is among its competing phases.", "r²SCAN can give a metal moments that are too large, or that the real one lacks, and can choose the wrong order."], "values": {"anisotropy_constant_MJ_per_m3": 0.99, "anisotropy_energy_meV_per_magnetic_atom": 0.36, "easy_axis": "c", "direction_is_clear_of_the_k_point_error": true, "orbital_moments_μB": {"spins along c": {"Cr": 0.095, "Ni": 0.016}, "spins along a": {"Cr": 0.101, "Ni": 0.007}}}, "structure": {"cell": {"a": 3.876, "c": 7.745}, "sites": [["Cr", "1a", 0, 0, 0], ["Ni", "1b", 0, 0, 0.5], ["Pt", "1c", 0.5, 0.5, 0], ["Pt", "1d", 0.5, 0.5, 0.5], ["Pt", "4i", 0, 0.5, 0.2521]], "relaxed_in": "r²SCAN", "starting_structure": "a calculated one from the Alexandria database"}, "ground_state": {"method": "r²SCAN", "program": "dft", "energy_above_hull_meV_per_atom": 2, "magnetic_order": "antiferromagnetic"}, "notes_on_the_results": {"notes": ["Spin–orbit coupling is added to the collinear state by second variation. In r²SCAN the spin moments within atomic spheres are Cr ±3.14, Ni ±1.06 μB. The magnetic atoms are taken to be those of Cr and Ni.", "The easy axis is c. Spins at right angles to it, along a, cost 0.360 meV per magnetic atom more, so K = 0.99 MJ/m³, to within about 0.17 from the k-points and how they are summed.", "In meV per magnetic atom, the energy along a less that along c is made of +0.388 from spin–orbit coupling in second variation with smearing, −0.042 from removing the smearing and +0.015 from the dipolar fields between the atoms (without a sample's shape). Half the change in each element's spin–orbit energy is Cr −0.041, Ni −0.038, Pt +0.331. That splits what two elements cause together equally between them, and would add up to the first part if second order were exact. Here the shares add up to +0.252, which is far from it, so they are at best a rough guide to which element causes the anisotropy.", "Orbital moments are means over a site's atoms, projected on orthogonalised (Löwdin) atomic orbitals, in second variation, and positive where parallel to the atom's spin.", "The dipolar part is summed over the spin density of the run without spin–orbit coupling. It leaves out each atom's field on itself, taking an atom to be all the points that lie nearest to it.", "In its projected form, r²SCAN sees the spin density only along the direction that is being tested, so a tilt of the spins away from that direction has no exchange field.", "By the DFT code's own check, the state without spin–orbit coupling may be unstable. No lower one was sought, and it could have another anisotropy.", "The finest k-mesh has 6,615 points. The directions' energies are summed on it by tetrahedra, which have no smearing but converge more slowly with the k-mesh. The density, the spin and orbital moments and the elements' shares have a Gaussian smearing of 0.1 eV. The PAW data and the cutoff, of 627 eV, are the defaults of the DFT code."]}, "run_times": {"this_property": ["r²SCAN single point (16 atoms, 245 k-points, spin-polarised): 39 s on 8 vCPUs (Intel Xeon).", "NumPy and SciPy, dipolar sum over the spin density: 9 s on 8 vCPUs (Intel Xeon).", "r²SCAN single point with force-theorem magnetic anisotropy, continued from the converged state, 2 runs (16 atoms, 245 k-points, spin-polarised): 7.1 min (1,960-point k-mesh for the non-self-consistent bands) and 21 min (6,615-point k-mesh for the non-self-consistent bands) on 8 vCPUs (Intel Xeon).", "Together these used 3.8 vCPU-hours."]}}